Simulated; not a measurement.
{"formula": "Y2Fe3Al9", "space_group": "Cmcm", "property": "magnetic ground state among collinear orders", "method": {"name": "r²SCAN", "program": "dft", "known_error": "On metals of V to Ni other than oxides and halides in our tests, it told rightly whether a magnet has a net moment or is an antiferromagnet in 82 of 96, made strong magnets' net moments 14% too large on average, and gave moments to 13 of 22 that have no magnetic order. Its competing phases and elements may have used any of our builds. Put on one zero, their energies agreed within 0.13 meV per atom in nine of ten, but about one magnetic run in fifty ended in another state."}, "notes": ["The moments are spins alone, and a site's is that within a sphere whose radius is about 0.4 of its atom's shortest bond.", "A label such as Fe1 counts that element's sites, in the structure's order.", "r²SCAN puts the magnetic metals Cr, Fe and Co too low in energy beside many of their compounds, so one that has been made can seem unstable, most of all where that element is among its competing phases.", "Plain r²SCAN's moments in the antiferromagnetic metals that we tested were about right where the measured ones are large, but 1 to 2 μB too high where those are about 2 μB or less. Plain r²SCAN also gives moments, small or large, to many metals that have no magnetic order."], "caution": "Some of these results are doubtful; see the notes after them.", "structure": {"cell": {"a": 12.612, "b": 7.624, "c": 9.447}, "sites": [["Y", "8g", 0.1566, 0.1593, 0.25], ["Fe", "4a", 0, 0, 0], ["Fe", "8e", 0.3252, 0, 0], ["Al", "4c", 0, 0.8621, 0.25], ["Al", "8f", 0, 0.3363, 0.0425], ["Al", "8g", 0.1091, 0.5494, 0.25], ["Al", "16h", 0.1682, 0.1757, 0.5742]], "relaxed_in": "r²SCAN", "starting_structure": "a guess, made by putting other elements into another crystal's structure, and relaxing or resizing it with learned potentials"}, "values": {"magnetic_order": "antiferromagnetic", "kind_of_order_is_decided_in_this_method": true, "net_moment_μB_per_formula_unit": 0.0, "site_moments_μB": {"Fe1": [2.12, -2.12], "Fe2": [1.87, -1.87], "Al1": [0.03, -0.03], "Al3": [0.03, -0.03]}, "list_of_orders": [{"order": "the ground state's order (spins opposed in none of the Fe1–Fe2 pairs at 4.11 Å, all of the Fe2–Fe2 pairs at 4.25 Å and none of the Fe1–Fe1 pairs at 4.68 Å)", "energy_meV_per_magnetic_atom": -18.1}, {"order": "spins opposed in none of the Fe1–Fe2 pairs at 4.11 Å, all of the Fe2–Fe2 pairs at 4.25 Å and all of the Fe1–Fe1 pairs at 4.68 Å", "energy_meV_per_magnetic_atom": -15.3}, {"order": "spins opposed in none of the Fe1–Fe2 pairs at 4.11 Å, all of the Fe2–Fe2 pairs at 4.25 Å and half of the Fe1–Fe1 pairs at 4.68 Å", "energy_meV_per_magnetic_atom": -11.4}, {"order": "spins opposed in all of the Fe1–Fe2 pairs at 4.11 Å, half of the Fe2–Fe2 pairs at 4.25 Å and none of the Fe1–Fe1 pairs at 4.68 Å", "energy_meV_per_magnetic_atom": -6.7}, {"order": "parallel spins", "energy_meV_per_magnetic_atom": 0}]}, "ground_state": {"method": "r²SCAN", "program": "dft", "energy_above_hull_meV_per_atom": 59}, "notes_on_the_results": {"notes": ["By their coarse meshes of k-points, the list's energies can be several meV off.", "Spins are parallel out to 4.10 Å, and opposed in all of the Fe2–Fe2 pairs at 4.26 Å and in all of the Fe1–Fe2 pairs at 4.40 Å. The spins form alternating (010) layers, 3.8 Å apart.", "This is the lowest state found from 32 collinear starts. The list's distances and energies, per Fe, are from rougher runs with fewer k-points, on the structure relaxed from parallel spins. With the two compared states relaxed and with the full k-points, this state lies 24 meV per Fe below parallel spins. The list leaves out further states, from −7.1 up."]}}